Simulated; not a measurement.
{"formula": "RhPt2", "space_group": "I4/mmm", "property": "magnetic moments under pressure", "method": {"name": "r²SCAN, from cells of slightly less and more volume with the shape and atoms relaxed, at 0 K", "program": "dft", "known_error": "In our tests of r²SCAN on three strongly magnetic metals, the net moment's fall with pressure was within 12% of the measured one in two of them, but three times too small in YFe₂, and in 29 crystals whose d ln m/d ln V was 1 or more, another meta-GGA found no magnetic order in half, and typically differed by a factor of two in the rest."}, "notes": ["The values leave out spin–orbit coupling.", "The remaining notes are on the crystal's structure and ground state.", "The magnetic orders were compared without spin–orbit coupling, which is strong on Rh, and can change which is lowest.", "r²SCAN can give a metal moments that are too large, or that the real one lacks, and can choose the wrong order."], "values": {"log_moment_slope_with_log_volume": 2.72, "hydrostatic_bulk_modulus_GPa": 251}, "structure": {"cell": {"a": 2.752, "c": 11.826}, "sites": [["Rh", "2a", 0, 0, 0], ["Pt", "4e", 0, 0, 0.337]], "relaxed_in": "r²SCAN", "starting_structure": "a calculated one from the Alexandria database"}, "ground_state": {"method": "r²SCAN", "program": "dft", "energy_above_hull_meV_per_atom": 0, "magnetic_order": "ferromagnetic"}, "notes_on_the_results": {"notes": ["With 2% less and more volume (steps of 0.02 in ln V), and the shape and atoms relaxed, in the same magnetic order, the pressure changes by +5.28 and −4.76 GPa, which is a bulk modulus of 251 GPa. Each 1% of volume changes a by 0.32% and c by 0.37%.", "The integral of the spin density's size, which is 0.73 μB per atom, changes by −5.84% when squeezed and by +5.05% when stretched, so d ln m/d ln V is 2.72. The net moment changes by −0.113 and +0.097 μB per formula unit."]}, "run_times": {"this_property": ["r²SCAN relaxation in a fixed cell, 7 runs (3 atoms, 4,608 k-points, spin-polarised): from 7 s (1 step) to 23 s (3 steps) on 16 vCPUs (Intel Xeon), summing to 1.8 min."]}}